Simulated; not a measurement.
{"formula": "Np2Ir3Zn", "space_group": "R-3m", "property": "Mössbauer parameters", "of": {"nucleus": "237Np"}, "method": {"name": "r²SCAN", "program": "dft", "known_error": "In our tests its isomer shifts missed 6 measured ones by 6 mm/s on average, of a range of 92."}, "notes": ["The parameters are for atoms at rest. They are calculated with harder PAW data than usual. Velocities are for the γ ray of 59.54 keV. The coupling is eQVzz, for the ground level's tabulated quadrupole moment Q of +3886 mb (Stone, IAEA, INDC(NDS)-0833, 2021).", "The isomer shift is against NpAl₂, from the density at the nucleus by a straight line that is fitted to the measured shifts of 6 sites. So few sites, of which only one is in a metal, make the known error itself unsure. The one of Np(VI) was missed by 16 mm/s when it was left out of the fit. We haven't compared this nucleus's calculated couplings with measured ones.", "Spin–orbit coupling is left out, which can move the gradients at and beside Np and Ir. In our tests it moved some heavy elements' by next to nothing, and Bi's in Bi₂Se₃ by over half.", "The gradients are those of the magnetic state, whose order, uneven filling of the orbitals or slight distortion can give a site a gradient or an asymmetry that the structure's symmetry forbids.", "The remaining notes are on the crystal's structure and ground state.", "A partly filled 5f shell has several states in r²SCAN, and a calculation can end in one that is up to 0.1 eV per atom above the lowest, with another gap and another ranking of the magnetic orders. In our tests, r²SCAN's volumes for metals with moments on uranium, plutonium or americium ran from 6% too small to 15% too large.", "The ground state's moments on neptunium are the spins alone, without the orbital moments that spin–orbit coupling brings. The real moments on neptunium, and their order, may be quite different, and in many such metals they vanish.", "DFT can miss strong correlation in the 5f bands of neptunium, so the real states at the Fermi level may be quite different.", "r²SCAN can give a metal moments that are too large, or that the real one lacks, and can choose the wrong order."], "structure": {"cell": {"a": 5.533, "c": 12.143}, "sites": [["Np", "6c", 0, 0, 0.3736], ["Ir", "9d", 0.5, 0, 0.5], ["Zn", "3a", 0, 0, 0]], "relaxed_in": "r²SCAN", "starting_structure": "a calculated one from the Alexandria database"}, "values": {"sites": {"Np": {"isomer_shift_mm_per_s": -10, "quadrupole_coupling_mm_per_s": null}}}, "ground_state": {"method": "r²SCAN", "program": "dft", "energy_above_hull_meV_per_atom": 0, "magnetic_order": "ferromagnetic"}, "notes_on_the_results": {"notes": ["At Np the calculation gives a quadrupole coupling eQVzz of +25.08 mm/s, from Vzz = +12.8 along c (towards a neighbouring Np) and η = 0, with Vzz in 10²¹ V/m².", "No quadrupole coupling is given as a value, since the f shell may be partly filled, and this calculation can't be relied on for which of its orbitals are filled.", "No hyperfine field is given, since at Np it usually comes mostly from the 5f electrons' orbital moment, which needs spin–orbit coupling."]}, "run_times": {"this_property": ["r²SCAN single point with electric field gradients, 2 runs (6 atoms, spin-polarised, 800 eV cutoff): 2.9 min (13×13×13 k-mesh) and 3.3 min (16×16×16 k-mesh) on 16 vCPUs (Intel Xeon)."]}}